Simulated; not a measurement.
{"formula": "Sc2Ir3Ge", "space_group": "R-3m", "property": "Bader charges", "method": {"name": "r²SCAN, with Bader's analysis of the density", "program": "our DFT code", "known_error": "In our tests on over 100 crystals, our DFT code's and VASP's mean charges of an element differed by 0.01 e in the median, and by about 0.3 e at most, in perchlorates, where our DFT code's match a calculation with all the electrons."}, "notes": ["A Bader charge is not an oxidation state: in a salt it's usually smaller, and in an alloy it also counts how the atoms share the space.", "Our own script averages the atoms' charges, and gives any maximum of the density on a bond between two like atoms of a non-metal or metalloid to those atoms.", "Electrons between the atoms, as in an electride, count as an atom's unless the density has a maximum there.", "The values leave out spin–orbit coupling."], "structure": {"cell": {"a": 5.411, "c": 11.639}, "sites": [["Sc", "6c", 0, 0, 0.3734], ["Ir", "9d", 0.5, 0, 0.5], ["Ge", "3a", 0, 0, 0]], "relaxed_in": "r²SCAN", "starting_structure": "a calculated one from the Alexandria database"}, "values": {"mean_charges_e": {"Sc": 1.64, "Ir": -1.19, "Ge": 0.31}, "mean_basin_volumes_Å3": {"Sc": 10.7, "Ir": 21.2, "Ge": 13.3}}, "ground_state": {"method": "r²SCAN", "program": "our DFT code", "energy_above_hull_meV_per_atom": 78, "magnetic_order": "none"}, "run_times": {"this_property": ["Our DFT code, r²SCAN single point with Bader charges (6 atoms, 10×10×10 k-mesh): 16 s on 4 vCPUs (AMD EPYC)."]}}